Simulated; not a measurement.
{"formula": "TlCaMnCl5", "space_group": "C2/c", "property": "magnetocrystalline anisotropy and orbital moments", "method": {"name": "r²SCAN with spin–orbit coupling, in the projected form, by second variation", "program": "dft", "known_error": "On insulators with first-row d³ or high-spin d⁵ ions in our tests, it missed the measured anisotropy by up to 0.35 meV per magnetic atom. On eight of those in the DFT code, second variation missed by up to 0.13 meV, which was half of that crystal's measured value, and gave the wrong sign for one with a tiny anisotropy. r²SCAN has no unique form for spins that can tilt. On 60 random magnets with small cells, in the DFT code but with older PAW data and coarser k-meshes, the spin–orbit part in its multicollinear form, which we trust less, differed from the projected form's by a median of 21%, and had the other sign for 6. In the projected form, second variation came within 10% of self-consistent runs for 56 of the 58 of those that had both."}, "notes": ["These values belong to the calculated collinear order, which may well not be the real one, and another order would have others.", "With so heavy an element, second variation can be a third off a self-consistent result.", "The anisotropy is for 0 K, and includes the dipolar energy. We haven't tested the orbital moments against measurements.", "An element's sites are numbered as they come in the structure.", "The remaining notes are on the crystal's structure and ground state.", "In our tests on five chlorides and bromides, the gap in r²SCAN with a U was up to 1.5 eV too narrow.", "With spin–orbit coupling a gap in r²SCAN+U+rVV10 is usually too narrow, so it needn't be nearer the real one than the gap without.", "r²SCAN+U+rVV10 can choose the wrong magnetic order, or give one to a crystal that really has none."], "caution": "Some of these results are doubtful; see the notes after them.", "structure": {"cell": {"a": 8.756, "b": 11.974, "c": 9.573, "beta": 111.59}, "sites": [["Tl", "4e", 0, 0.3448, 0.25], ["Ca", "4a", 0, 0, 0], ["Mn", "4e", 0, 0.6803, 0.25], ["Cl", "4e", 0, 0.091, 0.25], ["Cl", "8f", 0.1217, 0.2066, 0.6163], ["Cl", "8f", 0.1817, 0.4307, 0.9482]], "relaxed_in": "r²SCAN+U+rVV10 (U = 1.7 eV on Mn)", "starting_structure": "a calculated one from the Alexandria database"}, "values": {"anisotropy_constant_MJ_per_m3": 0.022, "anisotropy_energy_meV_per_magnetic_atom": 0.032, "easy_axis": "[1 0 −0.06]", "hard_axis": "[0.47 0 1]", "direction_is_clear_of_the_known_error": false, "orbital_moments_μB": {"spins along [1 0 −0.06]": {"Mn": 0.005}, "spins along b": {"Mn": 0.005}}}, "ground_state": {"method": "r²SCAN+U+rVV10", "program": "dft", "energy_above_hull_meV_per_atom": 63, "magnetic_order": "antiferromagnetic", "kind_of_order_is_decided_in_this_method": false}, "notes_on_the_results": {"notes": ["In the calculated order, spins are opposed in all of the Mn–Mn pairs at 5.43 Å and in all at 6.45 Å. The real crystal's pattern can be another.", "Spin–orbit coupling is added to the collinear state by second variation. In r²SCAN the spin moments within atomic spheres are Mn ±4.30, Cl2 ±0.04, Cl3 ±0.04 μB. This calculation leaves out the U, so its moments and gap differ from the ground state's. Without spin–orbit coupling, and on a rough k-mesh, the gap is about 4.1 eV.", "The easiest direction comes out as [1 0 −0.06]. Spins along b cost 0.0318 meV per magnetic atom more, and along [0.47 0 1], the hardest, 0.0549. The barrier between the first two is K = 0.0219 MJ/m³, to within about 0.0019 from the k-points and their smearing. K is less than semilocal functionals usually miss by in an insulator, so which direction is easier isn't settled.", "In meV per magnetic atom, the energy along b less that along [1 0 −0.06] is made of +0.0338 from spin–orbit coupling in second variation and −0.0019 from the dipolar fields between the atoms (without a sample's shape). Half the change in each element's spin–orbit energy is Tl +0.0084, Ca +0.0002, Mn +0.0181, Cl +0.0074. That splits what two elements cause together equally between them, and would add up to the first part if second order were exact.", "Orbital moments are means over a site's atoms, projected on orthogonalised (Löwdin) atomic orbitals, in second variation, and positive where parallel to the atom's spin.", "The dipolar part is summed over the spin density of the run without spin–orbit coupling. It leaves out each atom's field on itself, taking an atom to be all the points that lie nearest to it. With touching spheres as the atoms, it would be −0.0005 meV per magnetic atom, in place of −0.0019.", "In its projected form, r²SCAN sees the spin density only along the direction that is being tested, so a tilt of the spins away from that direction has no exchange field.", "The finest k-mesh has 216 points, with a smearing of 0.05 eV. The directions are compared by their free energies at that smearing. The PAW data and the cutoff, of 528 eV, are the defaults of the DFT code.", "The remaining notes are on the crystal's structure and ground state.", "The magnetic order is undecided, since the lowest states are too close to rank with confidence.", "The gap depends on the order: in r²SCAN+U+rVV10 and on the same k-points, another state, with a net moment of 5.0 μB per formula unit, has a gap that is 0.05 eV narrower."]}, "run_times": {"this_property": ["r²SCAN single point (16 atoms, 3×3×3 k-mesh, spin-polarised): 1.7 min on 4 vCPUs (Intel Xeon).", "NumPy and SciPy, dipolar sum over the spin density: 47 s on 4 vCPUs (Intel Xeon).", "r²SCAN single point with force-theorem magnetic anisotropy, continued from the converged state (16 atoms, 3×3×3 k-mesh, 6×6×6 k-mesh for the non-self-consistent bands, spin-polarised): 14 min on 4 vCPUs (Intel Xeon).", "Together these used 68 vCPU-minutes."]}}